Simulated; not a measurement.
{"formula": "ZnAlF6", "space_group": "R-3", "property": "magnetic ground state among collinear orders", "method": {"name": "r²SCAN", "program": "dft", "known_error": "On oxides and halides that come out as metals without a U in our tests, it told rightly whether a magnet has a net moment or is an antiferromagnet in 25 of 44, and gave moments to 32 of 38 that have no magnetic order. Its competing phases and elements may have used any of our builds. Put on one zero, their energies agreed within 0.13 meV per atom in nine of ten, but about one magnetic run in fifty ended in another state."}, "notes": ["The moments are spins alone, and a site's is that within a sphere whose radius is about 0.4 of its atom's shortest bond.", "Without a U, r²SCAN can turn an insulating oxide or halide with moments into a metal.", "r²SCAN can give a metal moments that are too large, or that the real one lacks, and can choose the wrong order."], "caution": "Some of these results are doubtful; see the notes after them.", "structure": {"cell": {"a": 4.836, "c": 13.038}, "sites": [["Zn", "3a", 0, 0, 0], ["Al", "3b", 0, 0, 0.5], ["F", "18f", 0.015, 0.3772, 0.2463]], "relaxed_in": "r²SCAN", "starting_structure": "a calculated one from the Alexandria database"}, "values": {"magnetic_order": "ferromagnetic", "kind_of_order_is_decided_in_this_method": true, "net_moment_μB_per_formula_unit": 1.0, "magnetisation_T": 0.13, "site_moments_μB": {"Zn": 0.23, "F": 0.13}, "spin_polarisation_at_fermi_level_percent": -100, "whole_band_gap_of_the_insulating_spin_eV": 8.06, "list_of_orders": [{"order": "parallel spins", "energy_meV_per_magnetic_atom": 0}, {"order": "spins opposed in none of the Zn–Zn pairs at 4.84 Å and half at 5.17 Å", "energy_meV_per_magnetic_atom": 11.6}, {"order": "spins opposed in none of the Zn–Zn pairs at 4.84 Å and all at 5.17 Å", "energy_meV_per_magnetic_atom": 21}, {"order": "spins opposed in 2/3 of the Zn–Zn pairs at 4.84 Å and 2/3 at 5.17 Å", "energy_meV_per_magnetic_atom": 32}]}, "ground_state": {"method": "r²SCAN", "program": "dft", "energy_above_hull_meV_per_atom": 101}, "notes_on_the_results": {"notes": ["By their coarse meshes of k-points, the list's energies can be several meV off.", "The polarisation is averaged over about 0.1 eV, and is negative since it favours the minority spin.", "This is the lowest state found from eight collinear starts. The list's distances and energies, per Zn, are from rougher runs with fewer k-points, on the structure relaxed from parallel spins. With the two compared states relaxed and with the full k-points, the best other state of short period (spins opposed in none of the pairs at 4.84 Å and all at 5.17 Å) lies 21 meV per Zn higher. An order that turns over less often, as with two layers up and two down, or unevenly, as with one spin in four, lies closer to parallel spins, at +11.7 meV per Zn with the full k-points, but isn't counted as the best other state. The list leaves out further states, from +35 up.", "The Zn ions lie on a symmetry axis and, by a rough count from the net moment, may have their d level partly filled. Uniform strains that split it led to no clearly lower state, but no run started from a Jahn–Teller distortion that alternates from ion to ion. So r²SCAN could have missed a gap that needs such a distortion, or an order of the orbitals or charges.", "It is a half-metal, with its gap in the majority spin."]}}